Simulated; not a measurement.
{"formula": "BaGeO3", "space_group": "P2_12_12_1", "property": "point defect", "of": {"defect": "Al on Ge's site"}, "method": {"name": "HSE06 supercell at one k-point, with the atoms held where r²SCAN left them after a search in PBEsol, and corrected for its size", "program": "VASP 6.6.1, with our DFT code for the band gap and the permittivities, and pydefect 0.10.1 for the correction", "known_error": "Only two deep acceptors' levels were checked, which were 0.06 and 0.13 eV deeper than measured."}, "notes": ["Charges from +1 to −1 were calculated, in a supercell of 80 atoms whose images lie 10.9 Å apart. There, at one mean-value k-point, away from Γ, VASP relaxed nine defect structures with PBEsol, and then, with r²SCAN, the best at each charge that the defect held. A relaxation stops, often at its first step in the second functional, once it is predicted to gain under 4 meV more in the first or 8 meV in the second, and that gain is counted. One that runs out of steps may have up to 50 meV left. The size correction (after Kumagai and Oba) uses a static permittivity of 10.2 to 11.7 by axis.", "This Al has no valence electron left to give once the defect's charge is −1, so at +1 the further holes are on the host's atoms, some of which may have formed a new bond. Only the nearest neighbours are listed, so longer bonds may be left out.", "The remaining notes are on the crystal's structure and ground state.", "A real form can lie above another if it is made at high pressure or temperature. DFT can also misrank two forms, as r²SCAN puts rutile above anatase, and hcp Co above bcc.", "The gap in r²SCAN is typically 20 to 30% too narrow, by our tests."], "caution": "Some of these results are doubtful; see the notes after them.", "structure": {"cell": {"a": 4.625, "b": 5.735, "c": 12.875}, "sites": [["Ba", "4a", 0.2237, 0.1828, 0.3606], ["Ge", "4a", 0.1742, 0.8074, 0.5762], ["O", "4a", 0.2099, 0.2865, 0.9492], ["O", "4a", 0.2368, 0.1026, 0.5884], ["O", "4a", 0.2443, 0.6156, 0.6757]], "relaxed_in": "r²SCAN", "starting_structure": "a calculated one from the Materials Project"}, "values": {"host_band_gap_eV": 5.49, "stable_charges": [1, 0, -1], "transition_levels": [{"charges": "+1/0", "above_valence_band_eV": 1.15, "below_conduction_band_eV": 4.33}, {"charges": "0/-1", "above_valence_band_eV": 1.58, "below_conduction_band_eV": 3.91}]}, "ground_state": {"method": "r²SCAN", "program": "our DFT code", "energy_above_hull_meV_per_atom": 15, "magnetic_order": "none"}, "notes_on_the_results": {"notes": ["VASP then ran HSE06 on three of the defect's structures and on the perfect cell, with the atoms held. Those are the states that were stable in r²SCAN or might become so, and the hybrid hasn't tested any other charge. The valence-band top is the perfect cell's highest level, moved by r²SCAN's step from its k-point to the true top, and the gap of 5.5 eV is HSE06's by our DFT code.", "As the Fermi level rises through the gap, the defect's charge goes from +1 to 0, then −1. (+1/0) lies 1.15 eV above the valence-band top and 4.33 eV below the conduction-band bottom. (0/−1) lies 1.58 eV above the valence-band top and 3.91 eV below the conduction-band bottom.", "Counting from the valence-band top, the study from r²SCAN's energies, in the same gap, has (+1/0) at 0.86 eV; (0/−1) at 1.66 eV.", "At a charge of −1, it has 4 O at 1.73 to 1.80 Å, where Ge had 4 O at 1.72 to 1.81 Å. At a charge of 0, with one unpaired electron and 96% of the atoms' spin on two O, it has 4 O at 1.75 Å, where Ge had 4 O at 1.72 to 1.81 Å, and one O atom has moved 0.9 Å off its site. At a charge of +1, it has 4 O at 1.70 to 1.77 Å, where Ge had 4 O at 1.72 to 1.81 Å, and lies 0.3 Å off the site, and one O atom has moved 1.5 Å off its site.", "In the study in r²SCAN, the last hole at a charge of +1 is bound hardly more deeply, if at all, than one that traps itself in the perfect crystal, which gains 0.87 eV with its self-interaction avoided. So it may belong or pass to the host, and that charge may not be stable. HSE06 often makes so wide a gap too narrow, by a few tenths of an eV or, in the widest, by over 2 eV, so levels may lie further from one edge or both than is given, and one just inside the true gap may be missed.", "The remaining notes are on the crystal's structure and ground state.", "The crystal lies 15 meV per atom above another structure of this formula, one from OQMD in space group C2/c."]}, "run_times": {"this_property": ["Our DFT code, r²SCAN single point (20 atoms, 24 k-points): 19 s on 4 vCPUs (Intel Xeon 6975P-C).", "Our DFT code, HSE06 single point with band energies (20 atoms, 18 k-points, bands at 2 k-points): 2.7 min on 16 vCPUs (Intel Xeon).", "Our DFT code, r²SCAN single point with band energies (20 atoms, 64 k-points, bands at 4 k-points): 25 s on 4 vCPUs (Intel Xeon 6975P-C).", "Our DFT code, r²SCAN DFPT Γ-point phonons, permittivity and Born charges with their ground state (20 atoms, 24 k-points, further k-points of its own for the field's response): 7.3 min on 4 vCPUs (Intel Xeon Platinum 8259CL).", "pydefect, finite-size charge corrections, 10 runs: 2 to 3 s each on 4 vCPUs, summing to 26 s.", "Its runs, timed or not, include those on the perfect crystal, and the semilocal search for the defect's structures."]}}